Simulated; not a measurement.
{"formula": "Mn2ZnAs2", "space_group": "P-3m1", "property": "relaxed structure and ground state", "method": {"name": "PBE", "program": "VASP 6.6.1", "in_general": "The crystal is relaxed with density functional theory in VASP, a plane-wave PAW code, using PBE, a GGA functional, with spin. DFT starts from a learned potential's guess (PET-MAD or PET-OMat) where that lies near the starting structure, and from the starting structure too where the guess goes far. A few collinear magnetic orders are tried wherever a moment survives, and the relaxation keeps the starting symmetry unless such an order lowers it. All this is at 0 K, for perfectly ordered crystals, without zero-point energy, spin–orbit coupling, a Hubbard U or long-range dispersion forces. VASP gives the energies, forces and stresses, and our own optimiser moves the atoms and the cell, with the stress corrected for the finite cutoff.", "caveats": ["This follows a structure of 1991, with all the Zn in octahedra. The real crystal may have Zn and Mn mixed."]}, "structure": {"cell": {"a": 3.978, "c": 6.624}, "sites": [["Mn", "2d", "1/3", "2/3", 0.3937], ["Zn", "1a", 0, 0, 0], ["As", "2d", "1/3", "2/3", 0.7646]], "relaxed_in": "PBE", "starting_structure": "a calculated one from the Materials Project", "before_relaxation": {"space_group": "P-3m1", "cell": {"a": 3.958, "c": 6.418}, "sites": [["Mn", "2d", "1/3", "2/3", 0.3775], ["Zn", "1a", 0, 0, 0], ["As", "2d", "1/3", "2/3", 0.7563]]}}, "values": {"volume_Å3_per_atom": 18.16, "density_g_per_cm3": 5.95, "formation_energy_eV_per_atom": 0.034, "band_gap_eV": 0.0, "magnetic_order": "antiferromagnetic", "net_spin_moment_μB_per_formula_unit": 0.0, "largest_atomic_spin_moment_μB": 3.3}, "notes_on_the_results": {"notes": ["Relaxed Mn₂ZnAs₂: space group P-3m1, 5 atoms in the primitive cell, 18.16 Å³ per atom, 5.95 g/cm³", "Neighbours: Mn has 4 As (1 at 2.46 and 3 at 2.52 Å) and 3 Mn at 2.69 Å [MnAs₄ tetrahedron, angles 104 to 115°]. Zn has 6 As at 2.78 Å [ZnAs₆ octahedron]. As has 4 Mn (1 at 2.46 and 3 at 2.52 Å) and 3 Zn at 2.78 Å. The shortest Mn–Zn distance is 3.48 Å and Zn–Zn 3.98 Å.", "Formation energy: 0.034 eV per atom, from α-Mn (space group I-43m, taken as ferrimagnetic, unlike the real metal), hcp Zn (space group P6_3/mmc) and grey As (space group R-3m).", "Magnetism: antiferromagnetic, with no net moment. Spins are opposed in all of the Mn–Mn pairs at 2.69 Å. The spins form (001) layers 1.4 to 5.2 Å apart, two up and two down. The moments within atomic spheres, whose radii are about 0.4 of each atom's shortest bond and so grow with it, are Mn ±3.30, Zn ±0.07 μB.", "This is the lowest state found from 22 collinear starts. On one structure close to the final one, rougher runs with fewer k-points give the states these energies in meV per Mn, by the share of Mn–Mn pairs that are opposed: this order (all at 2.69 Å and none at 5.70 Å), −254; all at 2.69 Å and all at 5.70 Å, −253; 2/3 at 2.69 Å and 2/3 at 5.70 Å, −164; 1/3 at 2.69 Å and 1/3 at 5.70 Å, −83; parallel, 0. With each relaxed and with the full k-points, this state lies 187 meV per Mn below parallel spins. The list leaves out further states, from −36 up.", "Band gap (PBE): none, so it is a metal. The density of states at the Fermi level, averaged over about 0.1 eV, is 0.41 per eV per atom."]}, "run_times": {"this_calculation": ["The learned potential PET-OMat, first guess at the structure, which DFT may not use (5 atoms): 8 s on 4 vCPUs (AMD EPYC).", "VASP, PBE single point, 29 runs: from 15 s (5 atoms, 75 k-points, spin-polarised, light settings) to 4.1 min (10 atoms, 256 k-points, spin-polarised, light settings) on 16 vCPUs, summing to 43 min.", "VASP, PBE single point (20 atoms, 96 k-points, spin-polarised, light settings): 4.5 min on 32 vCPUs (AMD EPYC).", "The learned potential PET-OMat, finite-difference Hessian to precondition DFT's relaxation, 6 runs: from 10 s to 15 s (both of those: 5 atoms) on 4 vCPUs (AMD EPYC), summing to 74 s.", "VASP, PBE relaxation, 6 runs (spin-polarised): from 98 s (5 atoms, 600 k-points, 2 steps) to 4.0 min (10 atoms, 144 k-points, 4 steps) on 16 vCPUs, summing to 16 min.", "VASP, PBE single point with band energies (10 atoms, 300 k-points, bands at 95 k-points, spin-polarised): 7.2 min on 16 vCPUs (AMD EPYC).", "Together these used 20 vCPU-hours."]}}